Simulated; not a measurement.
{"formula": "Ca7Sn3O2", "space_group": "Cmmm", "property": "Mössbauer parameters", "of": {"nucleus": "119Sn"}, "method": {"name": "r²SCAN", "program": "dft", "known_error": "In our tests its isomer shifts missed 27 measured ones by 0.12 mm/s on average, and its splittings were typically a quarter off, and too large for tin(II)."}, "notes": ["The parameters are for atoms at rest. Velocities are for the γ ray of 23.87 keV. The splitting has the sign of eQVzz, for the excited level's tabulated quadrupole moment Q of −132 mb (Stone, IAEA, INDC(NDS)-0833, 2021). A site's number counts its element's sites in the structure's order.", "The isomer shift is against CaSnO₃ or SnO₂, from the density at the nucleus by a straight line that is fitted to the measured shifts of 27 sites. How well it ranks similar crystals hasn't been tested.", "Spin–orbit coupling is left out, which can move the gradients at and beside Sn. In our tests it moved some heavy elements' by next to nothing, and Bi's in Bi₂Se₃ by over half.", "Where the asymmetry is near 1, the signs and Vzz's axis say little."], "structure": {"cell": {"a": 4.835, "b": 24.524, "c": 4.754}, "sites": [["Ca", "2a", 0, 0, 0], ["Ca", "4i", 0, 0.1991, 0], ["Ca", "4i", 0, 0.4003, 0], ["Ca", "4j", 0, 0.0967, 0.5], ["Sn", "2c", 0.5, 0, 0.5], ["Sn", "4j", 0, 0.3062, 0.5], ["O", "4i", 0, 0.098, 0]], "relaxed_in": "r²SCAN", "starting_structure": "a calculated one from the Alexandria database"}, "values": {"sites": {"Sn1": {"isomer_shift_mm_per_s": 1.68, "quadrupole_splitting_mm_per_s": -0.36, "Vzz_1e21_V_per_m2": 4.39, "asymmetry": 0.15, "Vzz_axis": "along b"}, "Sn2": {"isomer_shift_mm_per_s": 1.91, "quadrupole_splitting_mm_per_s": -1.54, "Vzz_1e21_V_per_m2": 16.8, "asymmetry": 0.82, "Vzz_axis": "along b"}}, "mean_isomer_shift_mm_per_s": 1.84}, "ground_state": {"method": "r²SCAN", "program": "dft", "energy_above_hull_meV_per_atom": 90, "magnetic_order": "none"}, "notes_on_the_results": {"notes": ["By Löwdin's projections, Sn1's valence shell holds 1.39 s and 3.62 p electrons, of which the p orbital along the axis of Vzz holds 1.18 electrons, and the two across it 1.22 each on average; Sn2's valence shell holds 1.45 s and 3.30 p electrons, of which the p orbital along the axis of Vzz holds 0.95 electrons, and the two across it 1.18 each on average. These counts move charge from anions to cations, so they compare only between sites with like neighbours, and to about 0.03 electron. In our tests such counts followed large changes of a gradient, but not always those of about 10%. In a few test crystals an s electron was worth about +3.6 mm/s of shift, and a p electron −0.4."]}, "run_times": {"this_property": ["r²SCAN single point with electric field gradients, 2 runs (12 atoms): 9 s (360 k-points) and 17 s (704 k-points) on 16 vCPUs (AMD EPYC).", "r²SCAN single point (12 atoms, 360 k-points): 12 s on 16 vCPUs (AMD EPYC).", "Together these used 10 vCPU-minutes."]}}